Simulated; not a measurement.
{"formula": "CoFe2V3(PO4)6", "space_group": "P1", "property": "orbital make-up of the electronic states", "method": {"name": "r²SCAN+U (U = 2.3 eV on Co, 2.5 eV on Fe and 1 eV on V), with Löwdin's projections of the states", "program": "our DFT code", "known_error": "In our tests on eleven compounds of Cr to Ni, VASP's U, which acts on other orbitals than our DFT code's, gave the d states 1 to 9 points more of the valence edge, in one made the lowest empty state another band's, and moved the d states' centre up by up to 0.4 eV and the anion's p down by up to 0.6 in the five where those were compared, while another choice of orbitals often changes a share by 10 to 60% of itself."}, "notes": ["Our DFT code projects the states on free atoms' orbitals, made orthogonal by Löwdin's method, and our own script averages over energy, so counts and shares are approximate.", "A shell's centre is the mean energy of the middle 80% of its filled states, over all its element's atoms, and its marks are the means around their 10% and 90% points. Its count includes its share of the bonds, so a formally empty shell has one too.", "What a shell has below the lowest energy that is counted, as in the 2s bands of N, O and F, is left out, so its count can be short.", "Energies are from the valence-band top, and states are counted down to −12 eV. A shell may have gaps between its marks, so its centre is a mean and needn't be a level. Weight in a distant band can pull a mark far out, and the centre too.", "The U lowers the filled states of the shell that it acts on and raises the empty ones, so these figures depend on its size.", "The shares of the highest filled and the lowest empty state are means over any states that are degenerate with them. Those within 0.3 eV can differ, since a flatter band nearby can outweigh that state.", "The rest of the states lies in shells that aren't named, such as most elements' outer s, or in no orbital, as between the atoms. Most metals' empty p shells aren't projected on, so their neighbours' counts and shares take in part of that weight.", "The remaining notes are on the crystal's structure and ground state.", "In our tests on oxides, the gap in r²SCAN with a U missed measured ones by 0.5 eV on average, and was about as often too wide as too narrow.", "r²SCAN+U can choose the wrong magnetic order, or give one to a crystal that really has none.", "With a U, an order of the d orbitals can distort a crystal far more than it really does."], "caution": "The crystal's structure or ground state is in some doubt; see the notes after the results.", "structure": {"cell": {"a": 8.349, "b": 8.442, "c": 8.45, "alpha": 60.78, "beta": 61.08, "gamma": 61.18}, "sites": [["Co", "1a", 0, 0, 0], ["Fe", "1a", 0.3594, 0.3621, 0.3608], ["Fe", "1a", 0.8595, 0.8627, 0.8613], ["V", "1a", 0.2135, 0.2146, 0.2159], ["V", "1a", 0.5016, 0.5054, 0.5045], ["V", "1a", 0.7163, 0.7176, 0.7175], ["P", "1a", 0.105, 0.4029, 0.8163], ["P", "1a", 0.3182, 0.9012, 0.6053], ["P", "1a", 0.4017, 0.8167, 0.107], ["P", "1a", 0.6036, 0.321, 0.902], ["P", "1a", 0.8115, 0.1087, 0.4021], ["P", "1a", 0.9012, 0.6061, 0.3222], ["O", "1a", 0.0498, 0.2482, 0.84], ["O", "1a", 0.1006, 0.4458, 0.306], ["O", "1a", 0.1246, 0.9004, 0.7624], ["O", "1a", 0.1658, 0.363, 0.9821], ["O", "1a", 0.247, 0.8375, 0.0519], ["O", "1a", 0.2673, 0.4375, 0.6183], ["O", "1a", 0.3033, 0.0981, 0.4432], ["O", "1a", 0.3585, 0.9837, 0.1669], ["O", "1a", 0.3775, 0.7478, 0.5229], ["O", "1a", 0.4332, 0.6208, 0.2713], ["O", "1a", 0.4418, 0.3022, 0.1002], ["O", "1a", 0.4786, 0.8637, 0.6725], ["O", "1a", 0.52, 0.3783, 0.7485], ["O", "1a", 0.6, 0.8074, 0.9432], ["O", "1a", 0.613, 0.2706, 0.4344], ["O", "1a", 0.6669, 0.4835, 0.8645], ["O", "1a", 0.7479, 0.5197, 0.3803], ["O", "1a", 0.7622, 0.1306, 0.9027], ["O", "1a", 0.8037, 0.9435, 0.5977], ["O", "1a", 0.8378, 0.0566, 0.2455], ["O", "1a", 0.8611, 0.6705, 0.4834], ["O", "1a", 0.8977, 0.7655, 0.1324], ["O", "1a", 0.9411, 0.6002, 0.8038], ["O", "1a", 0.9794, 0.1713, 0.3611]], "relaxed_in": "r²SCAN+U (U = 2.3 eV on Co, 2.5 eV on Fe and 1 eV on V)", "starting_structure": "a calculated one from the Materials Project"}, "values": {"filled_shells": {"Co 3d": {"electrons_per_atom": 7.1, "centre_eV": -2.19, "lower_mark_eV": -5.6, "upper_mark_eV": -0.1}, "Fe 3d": {"electrons_per_atom": 6.1, "centre_eV": -3.59, "lower_mark_eV": -6.2, "upper_mark_eV": -0.5}, "V 3d": {"electrons_per_atom": 2.9, "centre_eV": -4.22, "lower_mark_eV": -8.3, "upper_mark_eV": -0.7}, "P 3p": {"electrons_per_atom": 1.0, "centre_eV": -6.62, "lower_mark_eV": -8.0, "upper_mark_eV": -3.5}, "O 2p": {"electrons_per_atom": 5.0, "centre_eV": -4.44, "lower_mark_eV": -8.1, "upper_mark_eV": -1.9}}, "shares_within_0.3_eV_of_the_valence_band_top_percent": {"Co 3d": 54, "Fe 3d": 30, "O 2p": 12, "V 3d": 2, "P 3p": 1, "the rest": 2}, "shares_within_0.3_eV_of_the_conduction_band_bottom_percent": {"V 3d": 74, "O 2p": 21, "P 3p": 1, "the rest": 3}, "shares_of_the_highest_filled_state_percent": {"Co 3d": 77, "O 2p": 18, "V 3d": 2, "P 3p": 1, "the rest": 2}, "shares_of_the_lowest_empty_state_percent": {"V 3d": 76, "O 2p": 18, "P 3p": 2, "the rest": 3}, "other_spins_edge_below_the_valence_band_top_eV": 0.01, "other_spins_edge_above_the_conduction_band_bottom_eV": 0.01, "top_and_bottom_have_opposite_spins": false}, "ground_state": {"method": "r²SCAN+U", "program": "our DFT code", "energy_above_hull_meV_per_atom": 41, "magnetic_order": "ferrimagnetic", "kind_of_order_is_decided_in_this_method": false}, "notes_on_the_results": {"notes": ["The remaining notes are on the crystal's structure and ground state.", "The crystal's relaxation began in space group R3 with 36 atoms in the primitive cell, and didn't keep that symmetry.", "The magnetic order is undecided, since the lowest states are too close to rank with confidence.", "The gap depends on the order: in r²SCAN+U and on the same k-points, another state, with opposed spins and no net moment, has a gap that is 0.14 eV narrower.", "The electrons with a U may settle in several states, and this is the lowest that a search found in this cell."]}, "run_times": {"this_property": ["Our DFT code, r²SCAN+U single point with density of states (36 atoms, 5×5×5 k-mesh, 8×8×8 k-mesh for the density of states, spin-polarised): 15 min on 16 vCPUs (AMD EPYC)."]}}